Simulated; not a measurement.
{"formula": "AgScGeS3", "space_group": "Pnma", "property": "Bader charges", "method": {"name": "r²SCAN, with Bader's analysis of the density", "program": "our DFT code", "known_error": "In our tests on over 100 crystals, our DFT code's and VASP's mean charges of an element differed by 0.01 e in the median, and by about 0.3 e at most, in perchlorates, where our DFT code's match a calculation with all the electrons."}, "notes": ["Sites are numbered by element in the order of the structure's list, and are given only where an element's atoms differ by 0.05 e or more.", "A Bader charge is not an oxidation state: in a salt it's usually smaller, and in an alloy it also counts how the atoms share the space.", "Our own script averages the atoms' charges, and gives any maximum of the density on a bond between two like atoms of a non-metal or metalloid to those atoms.", "The remaining notes are on the crystal's structure and ground state.", "r²SCAN puts Cu's and Ag's filled d levels too high, so such a compound's gap is typically 0.6 to 1.1 eV too narrow, and can close."], "values": {"mean_charges_e": {"Ag": 0.39, "Sc": 1.85, "Ge": 0.84, "S": -1.02}, "charges_of_unlike_sites_e": {"S1": -1.02, "S2": -0.92, "S3": -1.13}, "mean_basin_volumes_Å3": {"Ag": 20.9, "Sc": 10.6, "Ge": 18.3, "S": 25.2}}, "structure": {"cell": {"a": 11.593, "b": 3.587, "c": 12.052}, "sites": [["Ag", "4c", 0.1802, 0.25, 0.0836], ["Sc", "4c", 0.487, 0.25, 0.8589], ["Ge", "4c", 0.331, 0.25, 0.3963], ["S", "4c", 0.007, 0.25, 0.1999], ["S", "4c", 0.2604, 0.25, 0.7948], ["S", "4c", 0.3906, 0.25, 0.05]], "relaxed_in": "r²SCAN", "starting_structure": "a calculated one from the Open Quantum Materials Database"}, "ground_state": {"method": "r²SCAN", "program": "our DFT code", "energy_above_hull_meV_per_atom": 83, "magnetic_order": "none"}, "run_times": {"this_property": ["Our DFT code, r²SCAN single point with Bader charges (24 atoms, 108 k-points): 24 s on 16 vCPUs (Intel Xeon)."]}}